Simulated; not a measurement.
{"formula": "EuBeH4", "space_group": "Pnma", "property": "relaxed structure and formation energy", "method": {"name": "r²SCAN", "program": "dft", "known_error": "On compounds other than oxides and halides in our tests, it missed measured formation enthalpies by 0.06 eV per atom and volumes by 1.6% on average. Its competing phases and elements may have used any of our builds. Put on one zero, their energies agreed within 0.13 meV per atom in nine of ten, but about one magnetic run in fifty ended in another state."}, "notes": ["A learned potential took the relaxation's first steps, and DFT finished it. No distortion of lower symmetry was looked for, except any that an order of spins or orbitals brings, so the crystal may be unstable against one.", "The hull is built from a list of measured and predicted phases of these elements, in the same method. Most of those were relaxed by a learned potential and then loosely by DFT, which in a few left the potential's cell as it was.", "The formation energy leaves out zero-point energy, which matters with so much hydrogen.", "A label such as H1 counts that element's sites, in the structure's order.", "The formation energy is relative to distorted bcc Eu (antiferromagnetic in r²SCAN), hcp Be and H₂ molecules.", "r²SCAN can make the volume of a compound of divalent Eu 5% too small.", "r²SCAN can choose the wrong magnetic order, or give one to a crystal that really has none."], "structure": {"cell": {"a": 8.014, "b": 4.628, "c": 6.314}, "sites": [["Eu", "4c", 0.1873, 0.25, 0.1559], ["Be", "4c", 0.0545, 0.25, 0.6925], ["H", "4c", 0.1843, 0.25, 0.5364], ["H", "4c", 0.3821, 0.25, 0.8646], ["H", "8d", 0.0827, 0.0042, 0.8268]], "relaxed_in": "r²SCAN", "before_relaxation": {"source": "a guess, made by putting other elements into another crystal's structure, and relaxing or resizing it with learned potentials", "space_group": "Pnma", "cell": {"a": 8.018, "b": 4.602, "c": 6.321}, "sites": [["Eu", "4c", 0.186, 0.25, 0.1569], ["Be", "4c", 0.0561, 0.25, 0.693], ["H", "4c", 0.1866, 0.25, 0.5383], ["H", "4c", 0.3833, 0.25, 0.8641], ["H", "8d", 0.0838, 0.0031, 0.8262]]}}, "values": {"formation_energy_eV_per_atom": -0.512, "energy_above_hull_meV_per_atom": 0, "cohesive_energy_eV_per_atom": 3.07, "band_gap_eV": 0.42, "gap_is_direct": true, "least_direct_gap_eV": 0.42, "density_g_per_cm3": 4.68, "volume_Å3_per_atom": 9.76, "magnetic_order": "ferromagnetic", "kind_of_order_is_decided_in_this_method": true, "net_moment_μB_per_formula_unit": 7.0, "dimensions_of_bonding": 3, "is_polar": false, "nearest_neighbours_Å": {"Be–H": 1.43, "Eu–H": 2.4}, "neighbours": {"Eu": "12 H at 2.40 to 2.72 Å", "Be": "4 H (2 at 1.43 and 2 at 1.44 Å) [BeH₄ tetrahedron, angles 105 to 122°]", "H1": "1 Be at 1.43 Å and 3 Eu (1 at 2.40 and 2 at 2.64 Å)", "H2": "1 Be at 1.43 Å and 3 Eu (1 at 2.41 and 2 at 2.72 Å)", "H3": "1 Be at 1.44 Å and 3 Eu (1 at 2.44, 1 at 2.46 and 1 at 2.51 Å)"}, "shortest_distances_of_other_pairs_Å": {"Eu–Be": 3.11, "Be–Be": 3.47}, "lowest_mixture_of_other_formulas": [{"formula": "Eu2BeH6", "space_group": "P-3m1", "share_of_atoms": 0.75, "formation_energy_eV_per_atom": -0.492, "structure_is_by_analogy": true}, {"formula": "BeH2", "space_group": "Ibam", "share_of_atoms": 0.25, "formation_energy_eV_per_atom": -0.09, "structure_is_from": "the Materials Project"}], "energy_above_that_mixture_meV_per_atom": -121}, "notes_on_the_results": {"notes": ["Through its 12 H, Eu shares faces with 4 Eu, edges with 6 Eu and 5 Be, and corners with 2 Be. Through its 4 H, Be shares edges with 5 Eu, and corners with 2 Eu.", "Another structure of this formula, one built by analogy with a form of EuMgH₄, in space group Cmc2_1, lies 103 meV per atom above the crystal.", "The relaxed crystal is itself among the listed phases, one built by analogy with a form of BaBeF₄.", "The band gap is direct, at a point near k = (0, 0, 0.22). Both edges of the gap belong to the majority spin. The valence bands are as high at the zone-boundary point k = (0.5, 0, 0), to within 0.01 eV. r²SCAN puts europium's filled 4f states too high, so the real gap may be much wider than r²SCAN's. Here k is in the reciprocal axes of the conventional cell."]}, "run_times": {"relaxation_and_ground_state": ["The learned potential PET-OMat, first guess at the structure, which DFT may not use (24 atoms): 14 s on 4 vCPUs (AMD EPYC).", "r²SCAN single point, 4 runs (24 atoms, spin-polarised): from 21 s (54 k-points) to 39 s (80 k-points, light settings) on 4 vCPUs (Intel Xeon), summing to 2.0 min.", "r²SCAN single point, 16 runs (spin-polarised): from 5 s (24 atoms, 80 k-points, light settings) to 20 s (48 atoms, 48 k-points, light settings) on 16 vCPUs, summing to 3.0 min.", "r²SCAN relaxation (24 atoms, 90 k-points, spin-polarised, 7 steps): 11 s on 16 vCPUs (AMD EPYC).", "r²SCAN single point with band energies, 3 runs (24 atoms, 160 k-points, spin-polarised): from 12 s (bands at 117 k-points) to 14 s (bands at 13 k-points) on 16 vCPUs, summing to 38 s.", "Together these used 69 vCPU-minutes."]}}